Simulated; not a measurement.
{"property": "energy of a planar fault", "host": "GaSb", "host_structure": "zinc-blende", "fault": "intrinsic stacking fault on (1 1 1)", "condition": "+3% of normal strain", "series": ["The intrinsic stacking fault on (1 1 1) in zinc-blende GaSb, by normal strain"], "definition": "The energy is the excess over the perfect crystal, for each unit of the fault's area. The strain lies along the normal, with the plane's lattice held. Every functional's energy is at r²SCAN's constant normal stress, and counts the work done against that, which is most of the strain's effect, so their agreement on it says little.", "method": "r²SCAN, with plane waves and PAW, in a periodic cell of 28 atoms with no vacuum, and one fault in its 51 Å. The stacking defines the structure, so none was searched for. The atoms and the cell relaxed along the normal, keeping the threefold symmetry. The plane waves faded out smoothly about a cutoff of 360 eV, with Gaussian smearing of 0.01 eV, and energies are taken to zero width. It was relaxed on 6×6×1 k-points, and its energy is on 11×11×1. The DFT code's search for lower electronic states ran on each final structure, and included magnetic ones. HSE06, PBEsol and LDA repeated it as single points on r²SCAN's structures, at 300, 300 and 300 eV. The structures were scaled by 0.997 for PBEsol and 0.986 for LDA, which brings the pure host to that functional's own volume. HSE06 took the coarser mesh, and its energies add r²SCAN's change from that to the finer one. TASK gave band edges alone. There is no spin–orbit coupling, and no vibration or temperature. Neighbours are listed out to 3.24 Å, or to 1.22 times the nearest one's distance if that is more.", "known_errors": "Against measured intrinsic, I2 and single Shockley faults in 20 semiconductors, the median error was 10% (6 mJ/m²) in r²SCAN, 11% in HSE06, 18% in PBEsol and 29% in LDA. r²SCAN missed by a factor of 1.7 to 4.6 in ZnO, where it was low, and in GaN, InN, BeO, ZnS and ZnSe, where it was high. Other stackings' energies weren't checked. Cells half as long again moved 14 faults' energies by 1.2 mJ/m² (0.5%) on average, and at most by 9 (2.5%). The effect of strain or of carriers hasn't been checked against measurements.", "fault_energy_mJ_per_m2": {"r2SCAN": 39.2, "HSE06": 35.9, "PBEsol": 38.9, "LDA": 40.9}, "agreement": "The methods agree on the sign. They span 5, or 13% of their mean size.", "band_edges": {"about": "These are one-electron levels of the repeated cell, with no exciton. Each shift is from the perfect crystal's edge, aligned by the atoms' potentials midway between faults, and a narrowing over the gap means that the bands overlap. r²SCAN looked for the edges at the crystal's valleys and along lines of the plane's zone, and the other functionals took its best k-points, which are in the cell's first two reciprocal vectors. A share is a level's within 4 Å of a fault's middle, where 14% of the atoms lie. A level that the fault binds weakly or repels depends on the faults' spacing, and on the field that their steps of potential leave between them. A shift away from the gap comes from the repetition, and a lone fault has none. Against 12 measured falls of an exciton's energy at stacking faults, HSE06's narrowing had a median error of 23% (0.03 eV). It was within 15% for six of seven faults in 4H-SiC and 78% too large for the (4,1) fault, and 31 to 52% too small in GaN, ZnO and GaAs. Other boundaries' levels weren't checked. Cells half as long again moved five narrowings by 0.02 eV (14%) on average, and more than doubled 3C-SiC's, which is polar.", "HSE06": {"perfect_gap_eV": 0.446, "narrowing_eV": 0.009, "last_filled_level": {"shift_eV": 0.018, "share_near_a_fault": 0.29, "k_in_the_plane": [0.0, 0.0]}, "first_empty_level": {"shift_eV": 0.009, "share_near_a_fault": 0.13, "k_in_the_plane": [0.0, 0.0]}}, "r2SCAN": {"perfect_gap_eV": 0.125, "narrowing_eV": 0.007, "last_filled_level": {"shift_eV": 0.018, "share_near_a_fault": 0.29, "k_in_the_plane": [0.0, 0.0]}, "first_empty_level": {"shift_eV": 0.011, "share_near_a_fault": 0.13, "k_in_the_plane": [0.0, 0.0]}}, "TASK": {"perfect_gap_eV": 0.537, "narrowing_eV": 0.006, "last_filled_level": {"shift_eV": 0.015, "share_near_a_fault": 0.26, "k_in_the_plane": [0.0, 0.0]}, "first_empty_level": {"shift_eV": 0.009, "share_near_a_fault": 0.13, "k_in_the_plane": [0.0, 0.0]}}, "agreement_on_the_narrowing": "Every method is within 0.01 of zero."}, "rise_in_an_electron's_potential_energy_across_the_fault_towards_the_cation_face_eV": {"r2SCAN": -0.019, "HSE06": -0.016, "PBEsol": -0.022, "LDA": -0.024}, "at_the_fault_r2SCAN": {"energy_for_each_cell_of_the_plane_meV": 39.8, "area_of_that_cell_ang2": 16.28, "on_the_coarser_mesh_mJ_per_m2": 36.9, "expansion_along_the_normal_ang": 0.018, "layers_by_cubic_or_hexagonal_stacking": "cccccchhcccccc", "nearest_inequivalent_atoms": [{"element": "Sb", "height_ang": -4.13, "stacking": "cubic", "neighbours_ang": "3 Ga at 2.673, 1 Ga at 2.709", "bader_charge_e": -0.38}, {"element": "Ga", "height_ang": -3.19, "stacking": "hexagonal", "neighbours_ang": "3 Sb at 2.673, 1 Sb at 2.725", "bader_charge_e": 0.38}, {"element": "Sb", "height_ang": -0.47, "stacking": "hexagonal", "neighbours_ang": "3 Ga at 2.674, 1 Ga at 2.725", "bader_charge_e": -0.39}, {"element": "Ga", "height_ang": 0.47, "stacking": "hexagonal", "neighbours_ang": "3 Sb at 2.674, 1 Sb at 2.723", "bader_charge_e": 0.38}, {"element": "Sb", "height_ang": 3.19, "stacking": "hexagonal", "neighbours_ang": "3 Ga at 2.673, 1 Ga at 2.723", "bader_charge_e": -0.38}, {"element": "Ga", "height_ang": 4.13, "stacking": "cubic", "neighbours_ang": "3 Sb at 2.673, 1 Sb at 2.708", "bader_charge_e": 0.38}]}, "perfect_crystal_r2SCAN": {"space_group": "F-43m (216)", "unstrained_cell_to_which_the_indices_refer": {"a_ang": 6.132, "b_ang": 6.132, "c_ang": 6.132, "alpha": 90.0, "beta": 90.0, "gamma": 90.0}, "bulk_modulus_at_fixed_shape_and_sites_GPa": 54, "unstrained_gap_eV": 0.42, "stress_xx_yy_zz_GPa_tension_positive": [0.6, 0.6, 3.1], "atoms": [{"element": "Sb", "neighbours_ang": "3 Ga at 2.673, 1 Ga at 2.710", "bader_charge_e": -0.38}, {"element": "Ga", "neighbours_ang": "3 Sb at 2.673, 1 Sb at 2.710", "bader_charge_e": 0.38}]}, "structure_r2SCAN": {"space_group": "P3m1 (156)", "cell_ang": [[4.336, 0.0, 0.0], [2.168, 3.755, 0.0], [0.0, 0.0, 51.073]], "atoms_ang": ["Ga 0.000 0.000 -0.010", "Sb 0.000 0.000 2.701", "Ga 4.336 2.504 3.636", "Sb 4.336 2.504 6.347", "Ga 2.168 1.252 7.282", "Sb 2.168 1.252 9.993", "Ga 0.000 0.000 10.928", "Sb 0.000 0.000 13.639", "Ga 4.336 2.504 14.574", "Sb 4.336 2.504 17.285", "Ga 2.168 1.252 18.220", "Sb 2.168 1.252 20.929", "Ga 0.000 0.000 21.867", "Sb 0.000 0.000 24.591", "Ga 2.168 1.252 25.531", "Sb 2.168 1.252 28.254", "Ga 0.000 0.000 29.191", "Sb 0.000 0.000 31.899", "Ga 4.336 2.504 32.833", "Sb 4.336 2.504 35.544", "Ga 2.168 1.252 36.479", "Sb 2.168 1.252 39.190", "Ga 0.000 0.000 40.125", "Sb 0.000 0.000 42.836", "Ga 4.336 2.504 43.771", "Sb 4.336 2.504 46.482", "Ga 2.168 1.252 47.417", "Sb 2.168 1.252 50.128"]}, "run_times": ["r²SCAN relaxation of the perfect crystal, in the DFT code (2 atoms): 9 s on 8 vCPUs (AMD EPYC).", "r²SCAN relaxation of a fault, with single points of it and of the perfect crystal, in the DFT code (28 atoms): 374 s on 16 vCPUs (AMD EPYC 9755).", "HSE06 single points on r²SCAN's structures, in the DFT code (28 atoms): 358 s on 16 vCPUs (AMD EPYC).", "PBEsol search for the perfect crystal's volume, in the DFT code (2 atoms): 5 s on 8 vCPUs (AMD EPYC).", "PBEsol single points on r²SCAN's structures, in the DFT code (28 atoms): 293 s on 16 vCPUs (Intel Xeon).", "LDA search for the perfect crystal's volume, in the DFT code (2 atoms): 4 s on 8 vCPUs (AMD EPYC).", "LDA single points on r²SCAN's structures, in the DFT code (28 atoms): 148 s on 16 vCPUs (Intel Xeon 6975P-C).", "TASK single points on r²SCAN's structures, in the DFT code (28 atoms): 261 s on 16 vCPUs (AMD EPYC 9R45)."]}